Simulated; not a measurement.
{"formula": "V2IrPt8", "space_group": "C2/m", "property": "magnetic ground state among collinear orders", "method": {"name": "r²SCAN", "program": "dft", "known_error": "On metals of V to Ni other than oxides and halides in our tests, it told rightly whether a magnet has a net moment or is an antiferromagnet in 82 of 96, made strong magnets' net moments 14% too large on average, and gave moments to 13 of 22 that have no magnetic order. Its competing phases and elements may have used any of our builds. Put on one zero, their energies agreed within 0.13 meV per atom in nine of ten, but about one magnetic run in fifty ended in another state."}, "notes": ["The moments are spins alone, and a site's is that within a sphere whose radius is about 0.4 of its atom's shortest bond.", "A label such as Pt1 counts that element's sites, in the structure's order.", "The values with spin–orbit coupling rest on a further run, with no atom moved and the spins started along c. All the others leave it out.", "The polarisation is averaged over about 0.1 eV.", "Moments that are too large can reverse the polarisation's sign, as they do in iron.", "In our tests r²SCAN made most magnetic metals' net moments too large, a few by over half. A weak moment can be several times too large, and even a large one may not be real."], "caution": "Some of these results are doubtful; see the notes after them.", "structure": {"cell": {"a": 14.023, "b": 3.895, "c": 6.192, "beta": 105.76}, "sites": [["V", "4i", 0.2758, 0, 0.3556], ["Ir", "2a", 0, 0, 0], ["Pt", "4i", 0.0974, 0, 0.4533], ["Pt", "4i", 0.1814, 0, 0.9121], ["Pt", "4i", 0.3552, 0, 0.796], ["Pt", "4i", 0.452, 0, 0.2679]], "relaxed_in": "r²SCAN", "starting_structure": "a calculated one from the Alexandria database"}, "values": {"magnetic_order": "ferromagnetic", "kind_of_order_is_decided_in_this_method": true, "net_moment_μB_per_formula_unit": 1.7, "magnetisation_T": 0.12, "site_moments_μB": {"V": 1.12, "Ir": -0.2, "Pt1": -0.06, "Pt2": -0.11, "Pt3": -0.06, "Pt4": -0.07}, "spin_polarisation_at_fermi_level_percent": 31, "with_spin_orbit": {"sizes_of_spin_moments_μB": {"V": 1.08, "Ir": 0.14}, "net_spin_moment_μB_per_formula_unit": 1.82}, "without_it_on_the_same_k_points": {"sizes_of_spin_moments_μB": {"V": 1.12, "Ir": 0.2}, "net_spin_moment_μB_per_formula_unit": 1.72}, "list_of_orders": [{"order": "parallel spins", "energy_meV_per_magnetic_atom": 0}, {"order": "spins opposed in none of the V–V pairs at 2.87 Å, all at 4.69 Å and none at 6.05 Å", "energy_meV_per_magnetic_atom": 6.4}, {"order": "spins opposed in none of the V–V pairs at 2.87 Å, none at 4.69 Å and all at 6.05 Å", "energy_meV_per_magnetic_atom": 7.7}, {"order": "spins opposed in none of the V–V pairs at 2.87 Å, all at 4.69 Å and all at 6.05 Å", "energy_meV_per_magnetic_atom": 8.6}, {"order": "spins opposed in all of the V–V pairs at 2.87 Å, all at 4.69 Å and all at 6.05 Å", "energy_meV_per_magnetic_atom": 46}]}, "ground_state": {"method": "r²SCAN", "program": "dft", "energy_above_hull_meV_per_atom": 85}, "notes_on_the_results": {"notes": ["By their coarse meshes of k-points, the list's energies can be several meV off.", "This is the lowest state found from 14 collinear starts. The list's distances and energies, per V, are from rougher runs with fewer k-points, on the structure relaxed from parallel spins. With the full k-points, and relaxed only where that promised a gain, the best other state lies 6.6 meV per V higher. The list leaves out further states, from +20 up."]}}